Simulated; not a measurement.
{"formula": "Li3N", "space_group": "P6/mmm", "property": "the elastic constants, and the bulk, shear and Young's moduli", "method": {"name": "small strains, starting from the crystal as relaxed in vdW-DF2", "program": "VASP 6.6.1", "run_in": "vdW-DF2", "as_run": ["VASP strained the relaxed crystal, in vdW-DF2."], "in_general": "The cell is strained slightly along each independent direction, its atoms are relaxed, and the elastic constants are read from the stresses, in the ground state's own method and magnetic order. The moduli are Hill's means for a dense polycrystal at 0 K. They say how a perfect crystal gives at first, and nothing of when it yields or breaks. Our DFT code, VASP or ABINIT gives the forces and stresses, and our own scripts fit the constants to them. Outside our DFT code they also relax the atoms, and they correct VASP's stress for its cutoff."}, "notes": ["VASP strained the relaxed crystal, in vdW-DF2."], "structure": {"cell": {"a": 3.648, "c": 3.876}, "sites": [["Li", "1a", 0, 0, 0], ["Li", "2d", "1/3", "2/3", 0.5], ["N", "1b", 0, 0, 0.5]], "relaxed_in": "vdW-DF2", "starting_structure": "a measured one from the Crystallography Open Database"}, "values": {"bulk_modulus_in_GPa": 53, "shear_modulus_in_GPa": 34, "Young's_modulus_in_GPa": 84}, "notes_on_the_results": {"notes": ["Elastic constants in GPa (atoms relaxed under strains of about 1%, x along a and y in the plane of a and b): C₁₁ = 119, C₁₂ = 33.0, C₁₃ = 6.5, C₃₃ = 145, C₄₄ = 18.7.", "A polycrystal, by Hill's mean: bulk modulus 52.9 GPa, shear modulus 34.2 GPa, Young's modulus 84.4 GPa, Poisson's ratio 0.23."]}, "run_times": {"this_calculation": ["The learned potential PET-OMat, finite-difference Hessian to precondition DFT's relaxation, 4 runs (4 atoms): 1 to 13 s each on 4 vCPUs (AMD EPYC), summing to 27 s.", "VASP, vdW-DF2 relaxation in a fixed cell for the elastic constants, 4 runs (4 atoms, 8×8×8 k-mesh): from 17 s (1 step) to 1.9 min (2 steps) on 16 vCPUs, summing to 3.1 min.", "Together these used 52 vCPU-minutes."]}}